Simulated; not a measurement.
{"series": "Cd on Zr's site in different crystals", "what_changes": "the host, in order of its band gap", "about": "These values are gathered from the members' own records, and the series may have further members that aren't given here. A pair of members is compared in the methods that have both. The methods disagree on it if two put it in opposite orders, each by more than any stated margin, and it's otherwise too close to tell if one is within that margin. Signs are counted likewise. A percentage is null where the mean size is within the margin. Agreement between methods doesn't show that they're right.", "quantities": [{"quantity": "the acceptor level, at which it turns negative, in eV above the valence-band top", "methods_and_checks": ["Each member is one guest atom in a supercell at one k-point, corrected for the cell's size, and usually by a larger cell in r²SCAN, which in narrow gaps has four. With VASP its structures were searched for in PBEsol and relaxed in r²SCAN, with rVV10 where that is named. The hybrids HSE06 and DD-RSH-CAM, in our DFT code, start mainly from those and from each other's, and r²SCAN's levels are set against HSE06's band edges, so the three aren't independent. Spin–orbit coupling is left out. Where an element has several sites, members may be on different ones. A value that isn't settled is left out, and the members' own records have further doubts. On 104 measured levels r²SCAN was 14% of the gap off on average, which passed our mark. It missed on 3d metals on a site and in Ge. On 105 measured levels HSE06 was 13% of the gap off on average, which passed our mark. It missed on 3d metals on a site, on interstitials and in Ge. On 98 measured levels DD-RSH-CAM was 16% of the gap off on average, which passed our mark. It missed on 3d metals on a site, on interstitials, in Ge, on single acceptors, on interstitial hydrogen and on 3d metals. The tests of the method as it's run here weren't blind: the calculation, and our rules for which values count, were refined after results on those cases had been seen, though nothing was fitted to them. In earlier blind tests against measurement, all three passed our mark on hydrogen and missed it on single donors, and r²SCAN passed it on 3d metals and missed it on single acceptors. A level in the gap is never negative, so the tally of signs says nothing here."], "members": [{"member": "PbZrO3 (Pbam)", "note": "It is (0/−2) in HSE06 and DD-RSH-CAM. It isn't settled in r²SCAN. The host is probably unstable at 0 K.", "HSE06": 0.66, "DD-RSH-CAM": 0.94}, {"member": "ZrO2 (P2_1/c)", "note": "It is (0/−2) in each method. It was also given starting structures that our other runs suggested, which other members may have lacked.", "r²SCAN": 1.24, "HSE06": 1.38, "DD-RSH-CAM": 2.07}, {"member": "HfZrO4 (P-1)", "note": "It is (0/−2) in HSE06 and DD-RSH-CAM. None is counted, though there may be one, in r²SCAN.", "HSE06": 1.26, "DD-RSH-CAM": 1.97}, {"member": "ZrO2 (Pca2_1)", "note": "It is (0/−2) in HSE06 and DD-RSH-CAM.", "r²SCAN": 1.03, "HSE06": 1.21, "DD-RSH-CAM": 1.88}, {"member": "HfZrO4 (P2_1)", "note": "It is (0/−2) in HSE06 and DD-RSH-CAM.", "r²SCAN": 1.03, "HSE06": 1.2, "DD-RSH-CAM": 1.88}, {"member": "ZrO2 (P4_2/nmc)", "note": "It is (0/−2) in each method.", "r²SCAN": 1.51, "HSE06": 1.64, "DD-RSH-CAM": 2.29}, {"member": "ZrSiO4 (I4_1/amd)", "note": "It is (0/−2) in HSE06. It isn't settled in r²SCAN.", "HSE06": 1.01, "DD-RSH-CAM": 1.96}], "agreement": {"margin": 0.05, "all methods": {"on_each_member's_sign": {"agree": 7, "disagree": 0}, "on_each_pair's_order": {"agree": 16, "disagree": 2, "too_close_to_tell": 3}}, "DD-RSH-CAM against HSE06": {"on_each_member's_sign": {"agree": 7, "disagree": 0}, "on_each_pair's_order": {"agree": 16, "disagree": 2, "too_close_to_tell": 3}, "mean_difference": 0.661, "mean_absolute_difference_as_percent_of_the_mean_size": 55.4, "mean_absolute_difference_in_changes_between_members_as_percent_of_their_mean_size": 57.5}, "r²SCAN against HSE06": {"on_each_member's_sign": {"agree": 4, "disagree": 0}, "on_each_pair's_order": {"agree": 5, "disagree": 0, "too_close_to_tell": 1}, "mean_difference": -0.155, "mean_absolute_difference_as_percent_of_the_mean_size": 11.4, "mean_absolute_difference_in_changes_between_members_as_percent_of_their_mean_size": 12.1}}}, {"quantity": "formation energy from the elements at 0 K, with the Fermi level in mid-gap, in eV", "methods_and_checks": ["The guest comes from its element at 0 K, and any atom that it replaces returns to its own, so no compound limits their chemical potentials. The Fermi level is in the middle of HSE06's gap, and each method has its own lowest charge there. The elements have r²SCAN's structures and magnetic orders in each method, but for weak moments and moves worth under 0.05 eV, and any change that r²SCAN found in a larger supercell is added in each. Unless it's noted otherwise, the r²SCAN and rev-vdW-DF2 values are VASP's, shifted by our DFT code's difference from it on single points in r²SCAN. The HSE06 value comes from the same code and supercells as its levels, with no dispersion forces. The rev-vdW-DF2 value comes from single points in VASP on r²SCAN's structures and spins, at each charge within 0.5 eV of the lowest in r²SCAN. HSE06's and rev-vdW-DF2's formation energies haven't been checked against measurements."], "members": [{"member": "PbZrO3 (Pbam)", "note": "HSE06's value rests on elemental Zr, and a hybrid is poorly suited to a metal with partly filled d bands. The host is probably unstable at 0 K.", "r²SCAN": 7.32, "HSE06": 7.43, "rev-vdW-DF2": 7.08}, {"member": "ZrO2 (P2_1/c)", "note": "HSE06's value rests on elemental Zr, and a hybrid is poorly suited to a metal with partly filled d bands. It was also given starting structures that our other runs suggested, which other members may have lacked.", "r²SCAN": 8.29, "HSE06": 8.44, "rev-vdW-DF2": 7.97}, {"member": "HfZrO4 (Cmmm)", "note": "HSE06's value rests on elemental Zr, and a hybrid is poorly suited to a metal with partly filled d bands.", "r²SCAN": 7.66, "HSE06": 7.82, "rev-vdW-DF2": 7.42}, {"member": "HfZrO4 (P-1)", "note": "HSE06's value rests on elemental Zr, and a hybrid is poorly suited to a metal with partly filled d bands.", "r²SCAN": 8.17, "HSE06": 8.37, "rev-vdW-DF2": 7.94}, {"member": "ZrO2 (Pca2_1)", "note": "HSE06's value rests on elemental Zr, and a hybrid is poorly suited to a metal with partly filled d bands.", "r²SCAN": 7.7, "HSE06": 7.83, "rev-vdW-DF2": 7.37}, {"member": "HfZrO4 (P2_1)", "note": "HSE06's value rests on elemental Zr, and a hybrid is poorly suited to a metal with partly filled d bands.", "r²SCAN": 7.53, "HSE06": 7.74, "rev-vdW-DF2": 7.3}, {"member": "ZrO2 (P4_2/nmc)", "note": "HSE06's value rests on elemental Zr, and a hybrid is poorly suited to a metal with partly filled d bands.", "r²SCAN": 7.85, "HSE06": 7.98, "rev-vdW-DF2": 7.56}, {"member": "ZrSiO4 (I4_1/amd)", "note": "HSE06's value rests on elemental Zr, and a hybrid is poorly suited to a metal with partly filled d bands.", "r²SCAN": 8.39, "HSE06": 8.49, "rev-vdW-DF2": 8.26}], "agreement": {"margin": 0.1, "all methods": {"on_each_member's_sign": {"agree": 8, "disagree": 0}, "on_each_pair's_order": {"agree": 23, "disagree": 0, "too_close_to_tell": 5}}, "HSE06 against r²SCAN": {"on_each_member's_sign": {"agree": 8, "disagree": 0}, "on_each_pair's_order": {"agree": 23, "disagree": 0, "too_close_to_tell": 5}, "mean_difference": 0.149, "mean_absolute_difference_as_percent_of_the_mean_size": 1.9, "mean_absolute_difference_in_changes_between_members_as_percent_of_their_mean_size": 10.3}, "rev-vdW-DF2 against r²SCAN": {"on_each_member's_sign": {"agree": 8, "disagree": 0}, "on_each_pair's_order": {"agree": 24, "disagree": 0, "too_close_to_tell": 4}, "mean_difference": -0.251, "mean_absolute_difference_as_percent_of_the_mean_size": 3.2, "mean_absolute_difference_in_changes_between_members_as_percent_of_their_mean_size": 15.7}}}]}